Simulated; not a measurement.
{"material": "amorphous Ta₅₀Bi₂₆Al₁₄W₁₀ oxide", "family": "optical oxide films and glasses", "design": {"base": "Ta", "second": "Bi", "second_percent": 26, "third": "W", "third_percent": 10, "fourth": "Al", "fourth_percent": 14}, "nominal_atomic_percent": {"Al": 4.44, "Bi": 8.25, "O": 68.25, "Ta": 15.87, "W": 3.17}, "method": "One cell of this glass, which learned potentials quenched from the melt and DFT then relaxed. One cell's values scatter about the glass's. Springs kept the hot anions from pairing. So fast a quench leaves more disorder than a real glass has, and the composition may really crystallise or unmix. VASP then calculated the cells in r²SCAN+rVV10 at one k-point, without spin. A cell counts as relaxed if no force is over 0.15 eV/Å. A learned potential proposes how the ions follow a strain or a field, and directions in which it slides are pinned. That can leave one cell's modulus a fifth too high. The moduli are Voigt's averages, an upper bound. Neighbours are counted within 1.32 times the cation's usual distance to its three nearest anions, and their means are over the cations. The mean bond length averages each kind of bond's median. The formation energy is from the elements' crystals and molecules, whose runs had their own cutoff and k-meshes, with no correction. The electrons' responses are plain r²SCAN's. ε∞ and the Born charges are from our DFT code, by perturbation theory on a 3×3×3 mesh, and the ions' part of κ from its r²SCAN+rVV10 forces at one k-point. For the charges and the ions' part, our DFT code first relaxed each cell's atoms and volume again, in r²SCAN+rVV10. ε∞, the other values and any relaxed structure shown are of the cells as VASP had relaxed them. The spectrum is VASP's, of independent electrons on a 2×2×2 mesh, with the empty bands raised by HSE06's shift. Tauc's line is fitted where α is 30,000 to 200,000 per cm, and no gap is given where it ends well below the cells' lowest transitions. The index is at 633 nm, from our DFT code's ε∞, with that spectrum's dispersion.", "check_against_measurements": {"summary": "Against measurements on dense films and bulk glasses of oxides and oxynitrides, this method's mean error, and its root-mean-square error in a change, were: density 1% low and 5% (45 cases); Young's modulus 18% low and 21% (29 cases); index 1% high and 3% (34 cases); dielectric constant κ 3% low and 37% (76 cases); Tauc gap 13% low and 23% (31 cases, and 1 with no value). Over amorphous materials of all sorts, they were 1% high and 2% for 50 bond lengths, and 1% high and 13% for 53 coordination numbers. No formation energy or thermal conductivity was compared. Those cases had ε∞, the Born charges and the forces from VASP, so the index and κ with our DFT code's haven't been compared with measurements.", "properties": {"density": {"bar": "met", "least_change_taken_as_resolved": "12%"}, "Young's modulus": {"bar": "missed, with an error in a change of 21% (23% among films), against a bar of 11% and 64% for predicting no change", "least_change_taken_as_resolved": "26%"}, "refractive index": {"bar": "missed, with an error in a change of 4.1% among films, against a bar of 3.5% and 19% for predicting no change", "least_change_taken_as_resolved": "7%"}, "dielectric constant κ": {"bar": "missed, with an error in a change of 37% (45% among films), against a bar of 15% and 90% for predicting no change", "least_change_taken_as_resolved": "57%"}, "Tauc gap": {"bar": "missed, with an error in a change of 23%, against a bar of 9% and 39% for predicting no change", "least_change_taken_as_resolved": "26%"}, "mean bond length": {"bar": "missed, with an error in a change of 2.7% among films, against a bar of 2% and 22% for predicting no change", "least_change_taken_as_resolved": "4%"}, "mean coordination number": {"bar": "missed, with an error in a change of 13% (15% among films), against a bar of 10% and 69% for predicting no change", "least_change_taken_as_resolved": "17%"}}}, "atoms_in_the_cell": {"Al": 4, "Bi": 8, "O": 67, "Ta": 16, "W": 3}, "density_g_per_cm3": 6.793, "youngs_modulus_gpa": 63.313, "mean_coordination": 5.161, "mean_bond_length_angstrom": 2.0, "formation_energy_ev_per_atom": -2.602, "static_dielectric_constant": 17.804, "refractive_index": 2.025, "tauc_gap_ev": 4.381, "bulk_modulus_gpa": 44.013, "shear_modulus_gpa": 25.119, "electronic_dielectric_constant": 3.922, "hse06_gap_between_levels_at_gamma_ev": 3.895, "failures": [], "structure_from_the_learned_potential": {"cubic_cell_side_angstrom": 11.612, "positions_angstrom": {"Al": [[6.63, 3.907, 8.835], [2.55, 8.105, 7.906], [11.282, 4.868, 11.001], [1.914, 5.047, 5.301]], "Bi": [[6.381, 6.819, 10.572], [6.305, 7.74, 4.443], [3.014, 0.888, 0.422], [6.364, 0.592, 10.345], [2.746, 8.214, 11.109], [3.81, 10.509, 4.993], [5.443, 2.428, 5.697], [9.097, 10.038, 1.761]], "O": [[6.085, 5.614, 8.858], [1.483, 5.088, 10.978], [6.081, 1.502, 0.755], [5.574, 3.71, 7.435], [0.846, 0.607, 4.636], [3.643, 6.809, 8.251], [10.631, 11.226, 2.656], [5.488, 6.679, 6.105], [1.423, 0.028, 8.89], [3.123, 8.232, 1.548], [10.128, 1.916, 7.464], [8.984, 8.386, 9.717], [7.927, 10.565, 11.369], [8.249, 4.908, 2.957], [6.169, 2.469, 3.301], [4.639, 8.838, 3.643], [10.522, 10.344, 11.586], [11.082, 9.629, 9.279], [8.258, 3.407, 8.572], [10.805, 3.472, 10.029], [11.047, 7.29, 4.764], [8.25, 1.832, 10.636], [7.562, 4.914, 10.98], [9.869, 0.29, 5.395], [1.829, 10.161, 11.214], [7.752, 11.518, 2.616], [6.01, 4.107, 1.426], [1.827, 3.528, 4.42], [10.257, 0.417, 9.7], [9.363, 4.0, 6.104], [1.046, 7.639, 8.634], [9.39, 2.496, 3.98], [3.381, 4.803, 6.199], [6.442, 4.183, 4.996], [6.533, 8.199, 1.8], [11.574, 2.524, 2.359], [5.64, 5.993, 3.278], [3.309, 3.044, 0.122], [11.248, 9.456, 5.923], [4.805, 8.762, 11.267], [9.434, 9.45, 4.111], [2.809, 1.461, 2.622], [4.987, 10.912, 1.692], [10.691, 4.832, 3.855], [2.005, 6.557, 4.372], [0.432, 5.226, 6.251], [8.606, 2.915, 1.36], [7.935, 10.848, 8.63], [0.952, 1.077, 11.454], [10.177, 7.188, 7.285], [6.246, 8.474, 8.676], [2.33, 8.616, 6.255], [3.447, 0.288, 6.745], [5.497, 9.607, 6.139], [5.302, 0.2, 4.241], [1.066, 9.574, 3.738], [10.69, 4.678, 1.014], [10.78, 6.352, 10.232], [5.992, 2.893, 10.153], [7.355, 1.65, 6.118], [8.087, 9.251, 6.604], [3.406, 4.159, 9.054], [4.354, 5.82, 11.174], [3.23, 9.499, 8.73], [5.444, 11.136, 8.252], [8.719, 6.76, 5.248], [3.948, 0.715, 9.98]], "Ta": [[4.895, 9.001, 1.651], [0.382, 11.194, 10.498], [10.324, 5.483, 5.554], [11.066, 10.845, 4.412], [1.133, 8.123, 4.868], [9.62, 2.302, 9.25], [1.327, 2.033, 3.512], [10.82, 7.706, 8.979], [3.243, 11.353, 8.508], [6.118, 0.678, 2.573], [7.183, 3.268, 0.138], [9.138, 2.049, 5.793], [9.192, 10.237, 10.003], [9.534, 8.425, 5.687], [4.666, 5.569, 7.301], [10.001, 3.683, 2.448]], "W": [[6.567, 9.825, 7.653], [6.566, 4.462, 3.191], [3.176, 4.513, 10.729]]}}, "structure_relaxed_by_dft": {"cubic_cell_side_angstrom": 11.547, "positions_angstrom": {"Al": [[6.638, 3.929, 8.782], [2.556, 8.081, 7.838], [11.272, 4.845, 10.96], [1.903, 4.996, 5.288]], "Bi": [[6.428, 6.868, 10.509], [6.276, 7.745, 4.433], [2.995, 0.843, 0.436], [6.324, 0.597, 10.272], [2.747, 8.141, 11.023], [3.711, 10.473, 4.929], [5.355, 2.418, 5.646], [9.002, 9.942, 1.736]], "O": [[6.104, 5.634, 8.813], [1.521, 5.078, 10.955], [6.028, 1.511, 0.748], [5.567, 3.708, 7.407], [0.834, 0.57, 4.648], [3.629, 6.79, 8.255], [10.551, 11.169, 2.628], [5.464, 6.67, 6.097], [1.391, 0.055, 8.843], [3.129, 8.136, 1.541], [10.074, 1.871, 7.416], [8.897, 8.315, 9.618], [7.86, 10.491, 11.292], [8.226, 4.88, 2.918], [6.086, 2.486, 3.301], [4.575, 8.819, 3.626], [10.445, 10.263, 11.521], [10.998, 9.567, 9.211], [8.282, 3.476, 8.544], [10.818, 3.452, 9.983], [10.965, 7.21, 4.705], [8.218, 1.824, 10.554], [7.561, 4.936, 10.959], [9.77, 0.221, 5.38], [1.829, 10.109, 11.168], [7.689, 11.445, 2.603], [5.96, 4.104, 1.419], [1.826, 3.482, 4.42], [10.199, 0.405, 9.638], [9.27, 3.942, 6.063], [1.03, 7.607, 8.513], [9.322, 2.434, 3.955], [3.378, 4.768, 6.174], [6.439, 4.178, 4.982], [6.545, 8.224, 1.842], [11.531, 2.457, 2.334], [5.605, 6.008, 3.266], [3.349, 3.024, 0.161], [11.207, 9.35, 5.881], [4.813, 8.743, 11.199], [9.375, 9.366, 4.067], [2.84, 1.384, 2.661], [4.898, 10.879, 1.685], [10.657, 4.737, 3.853], [1.995, 6.481, 4.328], [0.43, 5.191, 6.242], [8.573, 2.839, 1.333], [7.877, 10.813, 8.555], [0.918, 1.099, 11.41], [10.095, 7.091, 7.231], [6.156, 8.451, 8.622], [2.376, 8.571, 6.174], [3.4, 0.347, 6.687], [5.416, 9.567, 6.085], [5.259, 0.222, 4.239], [1.059, 9.489, 3.669], [10.644, 4.656, 1.02], [10.752, 6.335, 10.218], [5.987, 2.915, 10.088], [7.261, 1.597, 6.12], [8.006, 9.181, 6.548], [3.439, 4.143, 9.021], [4.381, 5.825, 11.129], [3.198, 9.475, 8.687], [5.393, 11.125, 8.194], [8.638, 6.688, 5.198], [3.916, 0.76, 9.925]], "Ta": [[4.87, 8.962, 1.644], [0.37, 11.145, 10.461], [10.247, 5.422, 5.534], [10.995, 10.764, 4.375], [1.124, 8.051, 4.822], [9.598, 2.311, 9.203], [1.338, 1.986, 3.512], [10.749, 7.641, 8.917], [3.217, 11.335, 8.449], [6.065, 0.696, 2.561], [7.148, 3.281, 0.143], [9.045, 1.988, 5.768], [9.131, 10.181, 9.917], [9.473, 8.344, 5.646], [4.652, 5.544, 7.29], [9.958, 3.617, 2.427]], "W": [[6.495, 9.793, 7.582], [6.528, 4.466, 3.181], [3.219, 4.496, 10.704]]}}, "run_times": ["r²SCAN response to a field in our DFT code, 8 runs (97 to 98 atoms): 40 to 49 s each on one H100.", "r²SCAN+rVV10 relaxation in our DFT code, 4 runs (97 to 98 atoms): 75 to 109 s each on 8 vCPUs (AMD EPYC).", "r²SCAN+rVV10 force constants in our DFT code, along moves proposed by the learned potential PET-MAD-S 1.6, 4 runs (97 to 98 atoms): 169 to 349 s each on 8 vCPUs (AMD EPYC, Intel Xeon)."]}